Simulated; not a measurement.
{"formula": "K2BaInAs2", "space_group": "Pmc2_1", "property": "orbital make-up of the electronic states", "method": {"name": "r²SCAN+rVV10, with Löwdin's projections of the states", "program": "our DFT code", "known_error": "In our tests on 61 crystals, our DFT code and VASP agreed within 0.05 eV on a centre and 1 point on a share nine times in ten, but another choice of orbitals often changes a share by 10 to 60% of itself, and typically moves a centre by 0.1 eV, or by 0.3 for an early metal's d and 0.7 for a metal's p."}, "notes": ["Our DFT code projects the states on free atoms' orbitals, made orthogonal by Löwdin's method, and our own script averages over energy, so counts and shares are approximate.", "A shell's centre is the mean energy of the middle 80% of its filled states, over all its element's atoms, and its marks are the means around their 10% and 90% points. Its count includes its share of the bonds, so a formally empty shell has one too.", "Energies are from the Fermi level, and states are counted down to −17 eV. A shell may have gaps between its marks, so its centre is a mean and needn't be a level. Weight in a distant band can pull a mark far out, and the centre too.", "Densities of states are of both spins, and are converged to about 5%, except beside narrow peaks and in dips. Those at the Fermi level are averaged over about 0.1 eV, so beside a steep edge they take in its tail.", "The empty d shell of K isn't projected on, though those of Ca, Sr and Ba are. So the other atoms' figures take in part of that weight, and can read up to about a fifth higher than they would beside one of those three.", "The rest of the states lies in shells that aren't named, such as most elements' outer s, or in no orbital, as between the atoms. Most metals' empty p shells aren't projected on, so their neighbours' counts and shares take in part of that weight.", "The empty d shell of Ba is projected on for the shares, and not for the counts.", "The d shell of Ba is wide enough to take in part of the neighbours' states, so its weight at the Fermi level can be too high.", "These states are calculated without spin–orbit coupling, which would split Ba 5p and In 5p."], "structure": {"cell": {"a": 4.604, "b": 9.204, "c": 9.073}, "sites": [["K", "2a", 0, 0.1804, 0], ["K", "2b", 0.5, 0.0814, 0.3245], ["Ba", "2a", 0, 0.4507, 0.3959], ["In", "2b", 0.5, 0.3081, 0.7066], ["As", "2a", 0, 0.1609, 0.6177], ["As", "2b", 0.5, 0.4111, 0.124]], "relaxed_in": "r²SCAN+rVV10", "starting_structure": "a calculated one from the Alexandria database"}, "values": {"filled_shells": {"K 3p": {"electrons_per_atom": 6.0, "centre_eV": -15.66, "lower_mark_eV": -15.9, "upper_mark_eV": -15.4}, "Ba 5p": {"electrons_per_atom": 6.0, "centre_eV": -13.77, "lower_mark_eV": -13.9, "upper_mark_eV": -13.0}, "In 5s": {"electrons_per_atom": 1.3, "centre_eV": -5.65, "lower_mark_eV": -9.7, "upper_mark_eV": -2.4}, "In 5p": {"electrons_per_atom": 2.0, "centre_eV": null, "lower_mark_eV": null, "upper_mark_eV": -0.8}, "As 4s": {"electrons_per_atom": 1.7, "centre_eV": -10.3, "lower_mark_eV": -11.2, "upper_mark_eV": -7.9}, "As 4p": {"electrons_per_atom": 4.4, "centre_eV": -2.07, "lower_mark_eV": -4.2, "upper_mark_eV": -1.1}}, "states_at_the_fermi_level_per_eV_per_atom": 0.22, "mean_states_per_eV_per_atom_in_ranges_from_the_fermi_level": {"−1.5 to 0 eV": 0.31, "−0.3 to 0 eV": 0.23, "0 to 0.3 eV": 0.22, "0 to 1.5 eV": 0.29}, "shares_at_the_fermi_level_percent": {"As 4p": 39, "In 5p": 19, "In 5s": 15, "Ba 5d": 11, "As 4s": 4, "the rest": 12}, "states_at_the_fermi_level_per_eV_per_atom_of_its_element": {"Ba 5d": 0.15, "In 5s": 0.2, "In 5p": 0.25, "As 4s": 0.024, "As 4p": 0.26}}, "ground_state": {"method": "r²SCAN+rVV10", "program": "our DFT code", "energy_above_hull_meV_per_atom": 37, "magnetic_order": "none"}, "notes_on_the_results": {"notes": ["Part of In 5p lies far down, among the s bands, which pull its lower mark down to −11.1 eV, and can pull its centre too, which comes out at −3.58 eV, so neither is given as a value.", "Within 1.5 eV of the Fermi level the density of states, per eV and atom and averaged over about 0.1 eV, is highest (0.74) at −1.35 eV. Within 1.5 eV of the Fermi level it is lowest (0.14) at −0.65 eV."]}, "run_times": {"this_property": ["Our DFT code, r²SCAN+rVV10 single point with density of states, 2 runs (12 atoms, 128 k-points, 784-point k-mesh for the density of states): 85 s to 2.6 min each on 16 vCPUs.", "Of these, the runs added for the analysis of the shells (methods run: r²SCAN+rVV10) used 42 vCPU-minutes.", "Of these, the runs added for the analysis of the Fermi level (methods run: r²SCAN+rVV10) used 23 vCPU-minutes.", "A calculation may also rest on runs that weren't added for it."]}}